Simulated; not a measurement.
{"formula": "Ba4CaSe5", "space_group": "R-3m", "property": "phonon spectrum", "method": {"name": "harmonic phonons by finite displacements in r²SCAN+rVV10", "program": "The DFT code for the forces and phonopy 4.13 for the interpolation, with our own scripts for the force constants and sums", "known_error": "In our tests of r²SCAN on insulators without moments, the highest optical frequency at Γ, without any longitudinal shift, was typically 1.3% from the measured one (91 crystals) and the entropy at 298 K 1.2% (62), with nine in ten within about 6 and 4%, but one soft polar mode was 30% too low."}, "notes": ["The force constants are from frozen waves at 4 distinct wavevectors, on a superlattice that is at least 9 Å across.", "The LO–TO splitting is from Born charges and ε∞ found by perturbation theory with r²SCAN.", "The optical frequencies at Γ are without the shift of the longitudinal modes.", "On a superlattice under 10 Å across the displacements may be off by 5% or more, since it has few of the long waves on which they rest.", "The sums over the modes are given whether or not the crystal survives to each temperature, and leave out anharmonicity and thermal expansion.", "An instability between the calculated wavevectors could be missed, as could a weak one to a uniform strain.", "The Debye temperature is that of a Debye spectrum with the same mean frequency, and can lie far from the usual one, which rests on the sound waves.", "The dispersion's lines are in the reciprocal axes of the conventional cell, and run from Γ up to the wave that doubles the primitive cell. A point with * is interpolated, which is least sure for the lowest branches, and can make a real mode imaginary. At ζ = 0 the longitudinal modes have their shift for that direction. On a superlattice under 10 Å across, a low mode with * can be off by half or more, as one was in our test of HfVGe.", "Wavevectors q are in the reciprocal axes of the conventional cell.", "The remaining notes are on the crystal's structure and ground state.", "The gap in r²SCAN+rVV10 is typically 20 to 30% too narrow, by our tests."], "values": {"has_imaginary_modes": false, "highest_frequency_cm-1": 226, "optical_frequencies_at_gamma_cm-1": [43, 43, 47, 47, 62, 69, 72, 72, 87, 87, 111, 111, 112, 112, 115, 115, 115, 116, 116, 116, 133, 142, 142, 154, 165, 176, 218], "highest_longitudinal_frequency_at_gamma_cm-1": 226, "frequencies_at_zone_boundary_cm-1": {"q = (0, 0, 3/2)": [22, 22, 24, 24, 31, 35, 60, 60, 66, 66, 88, 88, 91, 100, 110, 110, 114, 114, 114, 114, 116, 116, 142, 142, 142, 143, 167, 174, 181, 226], "q = (1/2, 0, 1/2)": [54, 61, 61, 64, 68, 76, 79, 79, 90, 90, 99, 101, 108, 109, 111, 114, 116, 120, 122, 124, 126, 127, 128, 132, 137, 138, 140, 144, 148, 186], "q = (0, 1/2, 1)": [54, 55, 60, 69, 73, 76, 76, 80, 89, 92, 96, 101, 106, 109, 112, 115, 117, 119, 121, 125, 127, 128, 131, 132, 134, 138, 139, 144, 148, 186]}, "dispersion_cm-1": {"(ζ, 0, 0)": {"ζ = 0": [0, 0, 0, 43, 43, 47, 47, 62, 69, 72, 72, 87, 87, 111, 111, 112, 112, 115, 115, 116, 116, 116, 129, 133, 142, 154, 165, 176, 196, 218], "ζ = 3/4*": [46, 47, 54, 54, 60, 60, 69, 71, 81, 85, 90, 93, 102, 106, 107, 114, 115, 115, 121, 121, 124, 124, 131, 135, 136, 141, 143, 159, 182, 198], "ζ = 3/2": [54, 55, 60, 69, 73, 76, 76, 80, 89, 92, 96, 101, 106, 109, 112, 115, 117, 119, 121, 125, 127, 128, 131, 132, 134, 138, 139, 144, 148, 186]}, "(ζ, ζ, 0)": {"ζ = 0": [0, 0, 0, 43, 43, 47, 47, 62, 69, 72, 72, 87, 87, 111, 111, 112, 112, 115, 115, 116, 116, 116, 129, 133, 142, 154, 165, 176, 196, 218], "ζ = 1/3*": [68, 68, 72, 72, 77, 78, 78, 85, 85, 101, 103, 104, 108, 111, 111, 114, 116, 119, 124, 124, 126, 127, 129, 131, 131, 132, 132, 155, 156, 156], "ζ = 1/2": [54, 55, 60, 69, 73, 76, 76, 80, 89, 92, 96, 101, 106, 109, 112, 115, 117, 119, 121, 125, 127, 128, 131, 132, 134, 138, 139, 144, 148, 186]}, "(0, 0, ζ)": {"ζ = 0": [0, 0, 0, 43, 43, 47, 47, 62, 69, 72, 72, 87, 87, 111, 111, 112, 112, 115, 115, 116, 116, 116, 127, 142, 142, 154, 163, 176, 181, 226], "ζ = 3/4*": [12, 12, 17, 34, 34, 50, 54, 54, 70, 70, 81, 87, 87, 109, 110, 110, 113, 113, 115, 115, 116, 116, 134, 142, 142, 151, 165, 175, 181, 226], "ζ = 3/2": [22, 22, 24, 24, 31, 35, 60, 60, 66, 66, 88, 88, 91, 100, 110, 110, 114, 114, 114, 114, 116, 116, 142, 142, 142, 143, 167, 174, 181, 226]}}, "density_of_states": {"bin_width_cm-1": 20, "percent_of_modes": [0, 1, 7, 19, 11, 22, 25, 8, 3, 3, 0, 0]}, "mean_frequency_cm-1": 107, "mean_frequency_by_element_cm-1": {"Ba": 90, "Ca": 149, "Se": 113}, "debye_temperature_of_the_mean_frequency_K": 206, "widest_gap_cm-1": 0, "zero_point_energy_meV_per_atom": 20.0, "vibrational_free_energy_meV_per_atom": {"50 K": 19, "100 K": 12, "200 K": -15, "298 K": -54, "600 K": -219, "1000 K": -498}, "vibrational_entropy_J_per_K_mol_atoms": {"50 K": 6.5, "100 K": 18.1, "200 K": 33.6, "298 K": 43.2, "600 K": 60.4, "1000 K": 73.1}, "isochoric_heat_capacity_J_per_K_mol_atoms": {"50 K": 12.3, "100 K": 20.3, "200 K": 23.6, "298 K": 24.3, "600 K": 24.8, "1000 K": 24.9}, "isochoric_specific_heat_at_298_K_J_per_g_K": 0.247, "mean_on_site_force_constant_N_per_m": {"Ba": 73, "Ca": 56, "Se": 63}, "rms_displacement_along_one_axis_at_298_K_Å": {"Ba": 0.099, "Ca": 0.108, "Se": 0.102}, "rms_displacement_along_one_axis_at_0_K_Å": {"Ba": 0.039, "Ca": 0.056, "Se": 0.046}, "rms_displacement_by_axis_at_298_K_Å": {"Ba": {"c": 0.101, "perpendicular to c": 0.098}, "Ca": {"c": 0.102, "perpendicular to c": 0.111}, "Se": {"c": 0.103, "perpendicular to c": 0.102}}}, "structure": {"cell": {"a": 4.571, "c": 56.197}, "sites": [["Ba", "6c", 0, 0, 0.2013], ["Ba", "6c", 0, 0, 0.396], ["Ca", "3a", 0, 0, 0], ["Se", "3b", 0, 0, 0.5], ["Se", "6c", 0, 0, 0.0974], ["Se", "6c", 0, 0, 0.3053]], "relaxed_in": "r²SCAN+rVV10", "starting_structure": "a calculated one from the Alexandria database"}, "ground_state": {"method": "r²SCAN+rVV10", "program": "dft", "energy_above_hull_meV_per_atom": 27, "magnetic_order": "none"}, "notes_on_the_results": {"notes": ["The zone's boundary is listed only where a wave doubles the cell. The softest mode there has 65% of its kinetic energy on Ba and 35% on Se, and moves the atoms mostly perpendicular to c.", "The spectrum has no gap wider than 6 cm⁻¹."]}, "run_times": {"this_property": ["r²SCAN+rVV10 single point (10 atoms, 128 k-points): 21 s on 4 vCPUs (AMD EPYC).", "r²SCAN+rVV10 single point, 39 runs: from 13 s (10 atoms, 128 k-points) to 41 s (20 atoms, 64 k-points) on 16 vCPUs, summing to 18 min.", "r²SCAN DFPT permittivity and Born charges with their ground state (10 atoms, 49 k-points, further k-points of its own for the field's response): 21 s on 16 vCPUs (AMD EPYC).", "phonopy, phonon spectrum and thermal properties from given force constants (10 atoms): 2 s on 4 vCPUs (AMD EPYC).", "phonopy, phonon density of states from given force constants (10 atoms): 2 s on 4 vCPUs (AMD EPYC).", "phonopy, phonon dispersion from given force constants (10 atoms): 2 s on 4 vCPUs (AMD EPYC).", "Together these used 4.8 vCPU-hours."]}}